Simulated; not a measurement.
{"formula": "AgAl2O(BO3)2", "space_group": "C2", "property": "band gap", "method": {"name": "HSE06, without phonons or spin–orbit coupling", "program": "dft", "known_error": "We have no test on such magnets, and in our tests on 44 magnetic insulators of 3d metals HSE06 missed the measured gap by 0.7 eV on average."}, "notes": ["The least direct gap is taken within one spin.", "Coordinates of k are in the reciprocal axes of the conventional cell.", "The remaining notes are on the crystal's structure and ground state.", "r²SCAN can choose the wrong magnetic order, or give one to a crystal that really has none."], "caution": "The crystal's structure or ground state is in some doubt; see the notes after the results.", "structure": {"cell": {"a": 8.294, "b": 4.771, "c": 8.281, "beta": 110.64}, "sites": [["Ag", "2a", 0, 0, 0], ["Al", "4c", 0.0872, 0.4629, 0.7163], ["B", "4c", 0.2166, 0.4628, 0.1941], ["O", "2b", 0, 0.4533, 0.5], ["O", "4c", 0.0621, 0.3411, 0.1863], ["O", "4c", 0.1502, 0.7986, 0.806], ["O", "4c", 0.2261, 0.7488, 0.1949]], "relaxed_in": "r²SCAN", "starting_structure": "a calculated one from the Open Quantum Materials Database"}, "values": {"band_gap_eV": 1.72, "gap_type": "indirect", "valence_top_at": "Γ", "conduction_bottom_at": "zone-boundary point k = (1, 0, −0.5)", "least_direct_gap_eV": 1.84, "least_direct_gap_at": "zone-boundary point k = (1, 0, −0.5)", "sizes_of_the_largest_moments_within_atomic_spheres_μB": {"Ag": 0.55, "O": 0.1}}, "ground_state": {"method": "r²SCAN", "program": "dft", "energy_above_hull_meV_per_atom": 108, "band_gap_eV": 0.61, "magnetic_order": "ferromagnetic", "kind_of_order_is_decided_in_this_method": false}, "notes_on_the_results": {"notes": ["Both edges belong to the minority spin.", "The remaining notes are on the crystal's structure and ground state.", "The crystal's relaxation began in space group R32 with 12 atoms in the primitive cell, and didn't keep that symmetry.", "The magnetic order is undecided, since the lowest states are too close to rank with confidence."]}, "run_times": {"this_property": ["HSE06 single point with band energies (12 atoms, 64 k-points, bands at 5 k-points, spin-polarised): 40 s on 16 vCPUs (AMD EPYC)."]}}